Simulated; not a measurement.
{"formula": "Y5HfRh6", "space_group": "Immm", "property": "electric field gradients and quadrupole couplings", "method": {"name": "r²SCAN", "program": "dft", "known_error": "In our tests on 74 crystals, 83 quadrupole couplings of various elements lay typically 10% from the measured ones, and within 25% four times in five, though small ones can be far off."}, "notes": ["The gradients are for atoms at rest. Vzz is the tensor's principal value of largest size. A coupling is the size of eQVzz/h, for the isotope's tabulated quadrupole moment Q (Stone, IAEA, INDC(NDS)-0833, 2021). A site's number counts its element's sites in the structure's order.", "Spin–orbit coupling is left out, which can move the gradients at and beside Hf. In our tests it moved some heavy elements' by next to nothing, and Bi's in Bi₂Se₃ by over half."], "caution": "Some of these results are doubtful; see the notes after them.", "structure": {"cell": {"a": 4.78, "b": 6.805, "c": 14.369}, "sites": [["Y", "2a", 0, 0, 0], ["Y", "4i", 0, 0, 0.3324], ["Y", "4j", 0.5, 0, 0.1661], ["Hf", "2d", 0.5, 0, 0.5], ["Rh", "4h", 0, 0.2315, 0.5], ["Rh", "8l", 0, 0.2603, 0.1587]], "relaxed_in": "r²SCAN", "starting_structure": "a calculated one from the Alexandria database"}, "values": {"sites": {"Y1": {"Vzz_1e21_V_per_m2": -2.78, "asymmetry": 0.8}, "Y2": {"Vzz_1e21_V_per_m2": -0.97, "asymmetry": 0.62}, "Y3": {"Vzz_1e21_V_per_m2": 0.52, "asymmetry": 0.96}, "Hf": {"Vzz_1e21_V_per_m2": 1.93, "asymmetry": 0.47, "Vzz_axis": "along a", "isotope": "177Hf", "quadrupole_coupling_size_MHz": 157, "highest_NQR_line_MHz": 32.9}, "Rh1": {"Vzz_1e21_V_per_m2": -1.22, "asymmetry": 0.66}, "Rh2": {"Vzz_1e21_V_per_m2": -0.8, "asymmetry": 0.13}}}, "ground_state": {"method": "r²SCAN", "program": "dft", "energy_above_hull_meV_per_atom": 10, "magnetic_order": "none"}, "notes_on_the_results": {"notes": ["At Hf, a coarser mesh of k-points changes the gradient by 5%.", "At Y1, Y2, Y3, Rh1 and Rh2, a coarser mesh of k-points may change the gradient by up to a quarter, or by 0.04 × 10²¹ V/m² where it is small.", "Where the asymmetry is near 1, Vzz's sign and axis say little."]}, "run_times": {"this_property": ["r²SCAN single point with electric field gradients, 2 runs (12 atoms): 13 s (432 k-points) and 22 s (960 k-points) on 16 vCPUs (AMD EPYC)."]}}